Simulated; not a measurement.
{"formula": "Mn12Fe17", "space_group": "I-43m", "property": "orbital make-up of the electronic states", "method": {"name": "r²SCAN, with Löwdin's projections of the states", "program": "our DFT code", "known_error": "In our tests on 61 crystals, our DFT code and VASP agreed within 0.05 eV on a centre and 1 point on a share nine times in ten, but another choice of orbitals often changes a share by 10 to 60% of itself, and typically moves a centre by 0.1 eV, or by 0.3 for an early metal's d and 0.7 for a metal's p."}, "notes": ["Our DFT code projects the states on free atoms' orbitals, made orthogonal by Löwdin's method, and our own script averages over energy, so counts and shares are approximate.", "A shell's centre is the mean energy of the middle 80% of its filled states, over all its element's atoms, and its marks are the means around their 10% and 90% points. Its count includes its share of the bonds, so a formally empty shell has one too.", "Energies are from the Fermi level, and states are counted down to −12 eV. A shell may have gaps between its marks, so its centre is a mean and needn't be a level. Weight in a distant band can pull a mark far out, and the centre too.", "Densities of states are of both spins, and are converged to about 5%, except beside narrow peaks and in dips. Those at the Fermi level are averaged over about 0.1 eV, so beside a steep edge they take in its tail.", "The rest of the states lies in shells that aren't named, such as most elements' outer s, or in no orbital, as between the atoms. Most metals' empty p shells aren't projected on, so their neighbours' counts and shares take in part of that weight.", "The remaining notes are on the crystal's structure and ground state.", "r²SCAN puts the magnetic metals Cr, Fe and Co too low in energy beside many of their compounds, so one that has been made can seem unstable, most of all where that element is among its competing phases.", "r²SCAN can give a metal moments that are too large, or that the real one lacks, and can choose the wrong order.", "r²SCAN's large moments on Mn made several metals' volumes over 5% too large in our tests."], "caution": "The crystal's structure or ground state is in some doubt; see the notes after the results.", "structure": {"cell": {"a": 8.954}, "sites": [["Mn", "24g", 0.0904, 0.0904, 0.2796], ["Fe", "2a", 0, 0, 0], ["Fe", "8c", 0.3154, 0.3154, 0.3154], ["Fe", "24g", 0.1392, 0.1392, 0.5396]], "relaxed_in": "r²SCAN", "starting_structure": "a calculated one from the Alexandria database"}, "values": {"filled_shells": {"Mn 3d": {"electrons_per_atom": 5.8, "centre_eV": -2.8, "lower_mark_eV": -4.5, "upper_mark_eV": -0.8}, "Fe 3d": {"electrons_per_atom": 6.7, "centre_eV": -2.77, "lower_mark_eV": -4.6, "upper_mark_eV": -0.8}}, "states_at_the_fermi_level_per_eV_per_atom": 0.75, "mean_states_per_eV_per_atom_in_ranges_from_the_fermi_level": {"−1.5 to 0 eV": 1.09, "−0.3 to 0 eV": 0.79, "0 to 0.3 eV": 0.74, "0 to 1.5 eV": 0.98}, "shares_at_the_fermi_level_percent": {"Fe 3d": 53, "Mn 3d": 34, "the rest": 13}, "states_at_the_fermi_level_per_eV_per_atom_of_its_element": {"Mn 3d": 0.61, "Fe 3d": 0.69}}, "ground_state": {"method": "r²SCAN", "program": "our DFT code", "energy_above_hull_meV_per_atom": 180, "magnetic_order": "ferrimagnetic"}, "notes_on_the_results": {"notes": ["Within 1.5 eV of the Fermi level the density of states, per eV and atom and averaged over about 0.1 eV, is highest (1.49) at −1.30 eV. Within 1.5 eV of the Fermi level it is lowest (0.70) at +0.15 eV.", "The remaining notes are on the crystal's structure and ground state.", "A non-collinear magnetic order, of which none was calculated, is likely to be lower.", "In its magnetic order, a distortion strains the crystal by up to 0.5% and shifts atoms by up to 0.10 Å, which is averaged out in the structure that is given."]}, "run_times": {"this_property": ["Our DFT code, r²SCAN single point with density of states (29 atoms, 6×6×6 k-mesh, 11×11×11 k-mesh for the density of states, spin-polarised): 1.8 h on 16 vCPUs (Intel Xeon)."]}}